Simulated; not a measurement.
{"formula": "Ag3SbBr2F6", "space_group": "C2/m", "property": "orbital make-up of the electronic states", "method": {"name": "r²SCAN, with Löwdin's projections of the states", "program": "our DFT code", "known_error": "In our tests on 61 crystals, our DFT code and VASP agreed within 0.05 eV on a centre and 1 point on a share nine times in ten, but another choice of orbitals often changes a share by 10 to 60% of itself, and typically moves a centre by 0.1 eV, or by 0.3 for an early metal's d and 0.7 for a metal's p."}, "notes": ["Our DFT code projects the states on free atoms' orbitals, made orthogonal by Löwdin's method, and our own script averages over energy, so counts and shares are approximate.", "A shell's centre is the mean energy of the middle 80% of its filled states, over all its element's atoms, and its marks are the means around their 10% and 90% points. Its count includes its share of the bonds, so a formally empty shell has one too.", "What a shell has below the lowest energy that is counted, as in the 2s bands of N, O and F, is left out, so its count can be short.", "Energies are from the valence-band top, and states are counted down to −12 eV, or −17 for Sb 5s. A shell may have gaps between its marks, so its centre is a mean and needn't be a level. Weight in a distant band can pull a mark far out, and the centre too.", "The shares of the highest filled and the lowest empty state are means over any states that are degenerate with them. Those within 0.3 eV can differ, since a flatter band nearby can outweigh that state.", "These states are calculated without spin–orbit coupling, which would split Br 4p and Sb 5p.", "The remaining notes are on the crystal's structure and ground state.", "r²SCAN puts Cu's and Ag's filled d levels too high, so such a compound's gap is typically 1 to 2 eV too narrow, and can close."], "caution": "Some of these results are doubtful; see the notes after them.", "structure": {"cell": {"a": 13.752, "b": 7.054, "c": 4.722, "beta": 92.15}, "sites": [["Ag", "2a", 0, 0, 0], ["Ag", "4f", 0.25, 0.25, 0.5], ["Sb", "2d", 0, 0.5, 0.5], ["Br", "4i", 0.1865, 0, 0.1392], ["F", "4i", 0.3896, 0, 0.7284], ["F", "8j", 0.0602, 0.3072, 0.7266]], "relaxed_in": "r²SCAN", "starting_structure": "a calculated one from the Alexandria database"}, "values": {"filled_shells": {"Ag 4d": {"electrons_per_atom": 9.9, "centre_eV": -1.97, "lower_mark_eV": -3.5, "upper_mark_eV": -0.9}, "Sb 5s": {"electrons_per_atom": 0.6, "centre_eV": -10.15, "lower_mark_eV": -10.2, "upper_mark_eV": -9.8}, "Sb 5p": {"electrons_per_atom": 0.8, "centre_eV": -7.02, "lower_mark_eV": -7.2, "upper_mark_eV": -5.5}, "Br 4p": {"electrons_per_atom": 5.5, "centre_eV": -2.51, "lower_mark_eV": -4.3, "upper_mark_eV": -0.5}, "F 2p": {"electrons_per_atom": 5.6, "centre_eV": -5.01, "lower_mark_eV": -7.3, "upper_mark_eV": -3.9}}, "shares_within_0.3_eV_of_the_valence_band_top_percent": {"Ag 4d": 49, "Br 4p": 37, "F 2p": 3, "the rest": 10}, "shares_within_0.3_eV_of_the_conduction_band_bottom_percent": {"Sb 5s": 18, "F 2p": 12, "Br 4p": 6, "Ag 4d": 5, "the rest": 59}, "shares_of_the_highest_filled_state_percent": {"Ag 4d": 48, "Br 4p": 43, "F 2p": 2, "the rest": 8}, "shares_of_the_lowest_empty_state_percent": {"Sb 5s": 17, "F 2p": 10, "Ag 4d": 5, "Br 4p": 5, "the rest": 62}}, "ground_state": {"method": "r²SCAN", "program": "our DFT code", "energy_above_hull_meV_per_atom": 2, "magnetic_order": "none"}, "notes_on_the_results": {"notes": ["The rest of the states lies in shells that aren't named, such as most elements' outer s, or in no orbital, as between the atoms. At the conduction-band bottom it is so large that the named shells are a poor description. Most metals' empty p shells aren't projected on, so their neighbours' counts and shares take in part of that weight."]}, "run_times": {"this_property": ["Our DFT code, r²SCAN single point with density of states (12 atoms, 96 k-points, 972-point k-mesh for the density of states): 37 s on 16 vCPUs (Intel Xeon)."]}}